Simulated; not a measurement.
{"series": "Ions by the loss of NH2 from M(NH2)(NEtMe), in the gas", "what_changes": "the central atom, M", "about": "These values are gathered from the members' own records, and the series may have further members that aren't given here. A pair of members is compared in the methods that have both. The methods disagree on it if two put it in opposite orders, each by more than any stated margin, and it's otherwise too close to tell if one is within that margin. Signs are counted likewise. A percentage is null where the mean size is within the margin. Agreement between methods doesn't show that they're right.", "quantities": [{"quantity": "the threshold at 0 K of dissociative attachment, with the electron on what is lost, in eV", "methods_and_checks": ["A threshold is the least energy that an electron has to bring for the parts at rest, with no barrier or resonance calculated, and a negative one means that the step gives out energy. Single points in PySCF, in a triple-zeta basis with diffuse functions (quadruple zeta for CCSD(T)), on ωB97X-D3(BJ) structures, with a shared spin–orbit shift and, unless the value is vertical, zero-point energy. A member may never have been made. Each ion has the lowest form that any start reached. Other isomers weren't searched for, and may lie lower. Thresholds of attachment aren't checked against measurements."], "members": [{"member": "e⁻ + Mg(NH2)(NEtMe) → Mg(NEtMe) + NH2⁻", "ωB97M-V": 3.03, "PBE0-D3(BJ)": 2.86, "r²SCAN-D4": 2.82, "B2GP-PLYP-D3(BJ)": 2.91, "CCSD(T)": 2.93}, {"member": "e⁻ + Se(NH2)(NEtMe) → Se(NEtMe) + NH2⁻", "ωB97M-V": 1.54, "PBE0-D3(BJ)": 1.59, "r²SCAN-D4": 1.46, "B2GP-PLYP-D3(BJ)": 1.47, "CCSD(T)": 1.51}, {"member": "e⁻ + Te(NH2)(NEtMe) → Te(NEtMe) + NH2⁻", "ωB97M-V": 1.54, "PBE0-D3(BJ)": 1.59, "r²SCAN-D4": 1.46, "B2GP-PLYP-D3(BJ)": 1.49, "CCSD(T)": 1.51}], "agreement": {"margin": 0.05, "all methods": {"on_each_member's_sign": {"agree": 3, "disagree": 0}, "on_each_pair's_order": {"agree": 2, "disagree": 0, "too_close_to_tell": 1}}, "PBE0-D3(BJ) against ωB97M-V": {"on_each_member's_sign": {"agree": 3, "disagree": 0}, "on_each_pair's_order": {"agree": 2, "disagree": 0, "too_close_to_tell": 1}, "mean_difference": -0.0233, "mean_absolute_difference_as_percent_of_the_mean_size": 4.4, "mean_absolute_difference_in_changes_between_members_as_percent_of_their_mean_size": 14.8}, "r²SCAN-D4 against ωB97M-V": {"on_each_member's_sign": {"agree": 3, "disagree": 0}, "on_each_pair's_order": {"agree": 2, "disagree": 0, "too_close_to_tell": 1}, "mean_difference": -0.123, "mean_absolute_difference_as_percent_of_the_mean_size": 6.1, "mean_absolute_difference_in_changes_between_members_as_percent_of_their_mean_size": 8.7}, "B2GP-PLYP-D3(BJ) against ωB97M-V": {"on_each_member's_sign": {"agree": 3, "disagree": 0}, "on_each_pair's_order": {"agree": 2, "disagree": 0, "too_close_to_tell": 1}, "mean_difference": -0.08, "mean_absolute_difference_as_percent_of_the_mean_size": 3.9, "mean_absolute_difference_in_changes_between_members_as_percent_of_their_mean_size": 4.7}, "CCSD(T) against ωB97M-V": {"on_each_member's_sign": {"agree": 3, "disagree": 0}, "on_each_pair's_order": {"agree": 2, "disagree": 0, "too_close_to_tell": 1}, "mean_difference": -0.0533, "mean_absolute_difference_as_percent_of_the_mean_size": 2.6, "mean_absolute_difference_in_changes_between_members_as_percent_of_their_mean_size": 4.7}}}, {"quantity": "the threshold at 0 K of dissociative ionisation, in eV", "methods_and_checks": ["A threshold is the least energy that an electron has to bring for the parts at rest, with no barrier or resonance calculated, and a negative one means that the step gives out energy. Single points in PySCF, in a triple-zeta basis with diffuse functions (quadruple zeta for CCSD(T)), on ωB97X-D3(BJ) structures, with a shared spin–orbit shift and, unless the value is vertical, zero-point energy. A member may never have been made. Each ion has the lowest form that any start reached. Other isomers weren't searched for, and may lie lower. The check that follows covers only the members that are marked as within it. On 16 measured thresholds of dissociative ionisation (of halomethanes, three hydrides and three carbonyls), ωB97M-V is off by a mean of 0.25 eV (2.1%), which passes the limit of 3% that was set beforehand, as do its trends."], "members": [{"member": "e⁻ + Mg(NH2)(NEtMe) → Mg(NEtMe)⁺ (rearranged) + NH2 + 2 e⁻", "note": "Mg(NEtMe)⁺ has 1 new Mg–C contact at a bonding distance (2.33 Å). So this value isn't comparable with an intact ion's.", "ωB97M-V": 10.22, "PBE0-D3(BJ)": 10.09, "r²SCAN-D4": 10.03, "B2GP-PLYP-D3(BJ)": 10.2, "CCSD(T)": 10.25}, {"member": "e⁻ + Se(NH2)(NEtMe) → Se(NEtMe)⁺ + NH2 + 2 e⁻", "ωB97M-V": 9.83, "PBE0-D3(BJ)": 9.77, "r²SCAN-D4": 9.6, "B2GP-PLYP-D3(BJ)": 9.63, "CCSD(T)": 9.7}, {"member": "e⁻ + Te(NH2)(NEtMe) → Te(NEtMe)⁺ + NH2 + 2 e⁻", "note": "The triplet of Te(NEtMe)⁺ lies too close to its singlet to be sure of its spin. In ωB97M-V, Te(NEtMe)⁺ is a mixture of spins (⟨S²⟩ is 0.25, against 0.00 for a pure singlet), and no energy is corrected for that.", "ωB97M-V": 9.62, "PBE0-D3(BJ)": 9.49, "r²SCAN-D4": 9.31, "B2GP-PLYP-D3(BJ)": 9.45, "CCSD(T)": 9.49}], "agreement": {"margin": 0.05, "all methods": {"on_each_member's_sign": {"agree": 3, "disagree": 0}, "on_each_pair's_order": {"agree": 3, "disagree": 0}}, "PBE0-D3(BJ) against ωB97M-V": {"on_each_member's_sign": {"agree": 3, "disagree": 0}, "on_each_pair's_order": {"agree": 3, "disagree": 0}, "mean_difference": -0.107, "mean_absolute_difference_as_percent_of_the_mean_size": 1.1, "mean_absolute_difference_in_changes_between_members_as_percent_of_their_mean_size": 11.7}, "r²SCAN-D4 against ωB97M-V": {"on_each_member's_sign": {"agree": 3, "disagree": 0}, "on_each_pair's_order": {"agree": 3, "disagree": 0}, "mean_difference": -0.243, "mean_absolute_difference_as_percent_of_the_mean_size": 2.5, "mean_absolute_difference_in_changes_between_members_as_percent_of_their_mean_size": 20.0}, "B2GP-PLYP-D3(BJ) against ωB97M-V": {"on_each_member's_sign": {"agree": 3, "disagree": 0}, "on_each_pair's_order": {"agree": 3, "disagree": 0}, "mean_difference": -0.13, "mean_absolute_difference_as_percent_of_the_mean_size": 1.3, "mean_absolute_difference_in_changes_between_members_as_percent_of_their_mean_size": 30.0}, "CCSD(T) against ωB97M-V": {"on_each_member's_sign": {"agree": 3, "disagree": 0}, "on_each_pair's_order": {"agree": 3, "disagree": 0}, "mean_difference": -0.0767, "mean_absolute_difference_as_percent_of_the_mean_size": 1.0, "mean_absolute_difference_in_changes_between_members_as_percent_of_their_mean_size": 26.7}}}, {"quantity": "the threshold at 0 K of dissociative attachment, with the electron on what remains, in eV", "methods_and_checks": ["A threshold is the least energy that an electron has to bring for the parts at rest, with no barrier or resonance calculated, and a negative one means that the step gives out energy. Single points in PySCF, in a triple-zeta basis with diffuse functions (quadruple zeta for CCSD(T)), on ωB97X-D3(BJ) structures, with a shared spin–orbit shift and, unless the value is vertical, zero-point energy. A member may never have been made. Each ion has the lowest form that any start reached. Other isomers weren't searched for, and may lie lower. Thresholds of attachment aren't checked against measurements."], "members": [{"member": "e⁻ + Mg(NH2)(NEtMe) → Mg(NEtMe)⁻ + NH2", "ωB97M-V": 2.52, "PBE0-D3(BJ)": 2.33, "r²SCAN-D4": 2.36, "B2GP-PLYP-D3(BJ)": 2.53, "CCSD(T)": 2.48}, {"member": "e⁻ + Se(NH2)(NEtMe) → Se(NEtMe)⁻ + NH2", "ωB97M-V": 0.76, "PBE0-D3(BJ)": 0.78, "r²SCAN-D4": 0.62, "B2GP-PLYP-D3(BJ)": 0.72, "CCSD(T)": 0.69}, {"member": "e⁻ + Te(NH2)(NEtMe) → Te(NEtMe)⁻ + NH2", "ωB97M-V": 0.57, "PBE0-D3(BJ)": 0.57, "r²SCAN-D4": 0.44, "B2GP-PLYP-D3(BJ)": 0.57, "CCSD(T)": 0.53}], "agreement": {"margin": 0.05, "all methods": {"on_each_member's_sign": {"agree": 3, "disagree": 0}, "on_each_pair's_order": {"agree": 3, "disagree": 0}}, "PBE0-D3(BJ) against ωB97M-V": {"on_each_member's_sign": {"agree": 3, "disagree": 0}, "on_each_pair's_order": {"agree": 3, "disagree": 0}, "mean_difference": -0.0567, "mean_absolute_difference_as_percent_of_the_mean_size": 5.5, "mean_absolute_difference_in_changes_between_members_as_percent_of_their_mean_size": 10.8}, "r²SCAN-D4 against ωB97M-V": {"on_each_member's_sign": {"agree": 3, "disagree": 0}, "on_each_pair's_order": {"agree": 3, "disagree": 0}, "mean_difference": -0.143, "mean_absolute_difference_as_percent_of_the_mean_size": 11.2, "mean_absolute_difference_in_changes_between_members_as_percent_of_their_mean_size": 1.5}, "B2GP-PLYP-D3(BJ) against ωB97M-V": {"on_each_member's_sign": {"agree": 3, "disagree": 0}, "on_each_pair's_order": {"agree": 3, "disagree": 0}, "mean_difference": -0.01, "mean_absolute_difference_as_percent_of_the_mean_size": 1.3, "mean_absolute_difference_in_changes_between_members_as_percent_of_their_mean_size": 2.6}, "CCSD(T) against ωB97M-V": {"on_each_member's_sign": {"agree": 3, "disagree": 0}, "on_each_pair's_order": {"agree": 3, "disagree": 0}, "mean_difference": -0.05, "mean_absolute_difference_as_percent_of_the_mean_size": 3.9, "mean_absolute_difference_in_changes_between_members_as_percent_of_their_mean_size": 1.5}}}]}